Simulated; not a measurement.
{"formula": "PtSnSe4", "space_group": "P2/m", "property": "Mössbauer parameters", "of": {"nucleus": "119Sn"}, "method": {"name": "r²SCAN+rVV10", "program": "dft", "known_error": "In our tests its isomer shifts missed 27 measured ones by 0.12 mm/s on average, and its splittings were typically a quarter off, and too large for tin(II)."}, "notes": ["The parameters are for atoms at rest. Velocities are for the γ ray of 23.87 keV. The splitting has the sign of eQVzz, for the excited level's tabulated quadrupole moment Q of −132 mb (Stone, IAEA, INDC(NDS)-0833, 2021).", "The isomer shift is against CaSnO₃ or SnO₂, from the density at the nucleus by a straight line that is fitted to the measured shifts of 27 sites. How well it ranks similar crystals hasn't been tested.", "Spin–orbit coupling is left out, which can move the gradients at and beside Pt and Sn. In our tests it moved some heavy elements' by next to nothing, and Bi's in Bi₂Se₃ by over half."], "caution": "The crystal's structure or ground state is in some doubt; see the notes after the results.", "structure": {"cell": {"a": 6.519, "b": 3.78, "c": 5.784, "beta": 91.2}, "sites": [["Pt", "1a", 0, 0, 0], ["Sn", "1e", 0.5, 0.5, 0], ["Se", "2m", 0.3171, 0, 0.2601], ["Se", "2n", 0.1432, 0.5, 0.763]], "relaxed_in": "r²SCAN+rVV10", "starting_structure": "a calculated one from the Open Quantum Materials Database"}, "values": {"sites": {"Sn": {"isomer_shift_mm_per_s": 1.55, "quadrupole_splitting_mm_per_s": 0.42, "Vzz_1e21_V_per_m2": -4.9, "asymmetry": 0.52, "Vzz_axis": "along a"}}}, "ground_state": {"method": "r²SCAN+rVV10", "program": "dft", "energy_above_hull_meV_per_atom": 13, "magnetic_order": "none"}, "notes_on_the_results": {"notes": ["By Löwdin's projections, Sn's valence shell holds 1.30 s and 2.08 p electrons, of which the p orbital along the axis of Vzz holds 0.71 electrons, and the two across it 0.68 each on average. These counts move charge from anions to cations, so they compare only between sites with like neighbours, and to about 0.03 electron. In our tests an imbalance of under 0.2 electron followed the gradient poorly. In a few test crystals an s electron was worth about +3.6 mm/s of shift, and a p electron −0.4.", "The remaining notes are on the crystal's structure and ground state.", "The crystal's relaxation moved far from the starting structure.", "The crystal lies 13 meV per atom above another structure of this formula, one from our own calculations in space group P-1.", "At its size, the gap in r²SCAN+rVV10 is typically 20 to 40% too narrow, by our tests, and can be under half the real one."]}, "run_times": {"this_property": ["r²SCAN+rVV10 single point with electric field gradients (6 atoms, 280 k-points): 16 s on 4 vCPUs (AMD EPYC).", "r²SCAN+rVV10 single point (6 atoms, 280 k-points): 21 s on 4 vCPUs (AMD EPYC).", "Together these used 2.5 vCPU-minutes."]}}